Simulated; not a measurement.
{"material": "amorphous As₂₄Se₆₈Te₈", "nominal_atomic_percent": {"As": 24.0, "Se": 68.0, "Te": 8.0}, "how_its_cells_were_made": "A learned potential (a NEP) cooled 6 melts of about 100 atoms (starting temperature 1200 K) at 0.7 K/ps, under 0.3 GPa, and another, PET-MAD, annealed them. VASP, in r²SCAN+rVV10 without spin, then relaxed each glass's atoms and volume at 0 K. The melts were cooled under a load, which was chosen to bring six trial glasses near their measured densities. So fast a quench leaves more disorder than a real glass has, and the composition may really crystallise or unmix.", "cell": "Number 5 of 6. One cell's values scatter about the glass's.", "atoms_in_the_cell": {"As": 24, "Se": 68, "Te": 8}, "structure": {"method": "A learned potential's quench, last relaxed in r²SCAN+rVV10 by our DFT code.", "cubic_cell_side_angstrom": 14.336, "positions_angstrom": {"As": [[11.63, 2.38, 3.22], [11.49, 5.41, 5.04], [5.71, 0.83, 5.74], [9.25, 13.36, 5.91], [8.61, 3.35, 9.87], [3.65, 4.45, 5.33], [7.0, 9.66, 8.65], [1.77, 8.7, 14.05], [6.33, 5.05, 7.84], [13.92, 11.0, 0.92], [2.22, 7.38, 8.67], [3.04, 3.58, 8.57], [10.36, 5.2, 12.34], [5.2, 10.04, 11.83], [7.14, 13.07, 12.26], [0.24, 10.48, 11.12], [6.54, 8.49, 5.26], [1.31, 0.66, 9.38], [4.99, 11.67, 4.91], [5.78, 4.17, 12.03], [9.47, 9.29, 3.03], [13.75, 3.98, 12.01], [3.21, 4.78, 1.65], [12.85, 0.2, 5.57]], "Se": [[1.0, 9.47, 4.36], [13.75, 5.39, 4.22], [0.23, 0.05, 2.68], [9.41, 0.34, 3.78], [1.04, 5.99, 7.13], [14.16, 8.6, 1.15], [8.52, 4.12, 7.55], [3.61, 5.64, 9.69], [2.09, 11.17, 3.17], [10.94, 3.91, 10.26], [4.62, 6.15, 12.89], [7.46, 14.22, 7.28], [2.52, 13.39, 10.74], [11.6, 8.6, 3.96], [4.94, 6.31, 0.87], [1.56, 11.12, 13.87], [12.38, 0.45, 1.87], [10.54, 14.22, 12.29], [9.11, 2.6, 13.04], [9.33, 11.89, 0.89], [5.85, 0.74, 12.06], [12.46, 12.52, 12.27], [9.06, 9.82, 9.95], [12.19, 10.62, 13.54], [8.97, 13.35, 10.72], [10.08, 4.5, 1.88], [7.12, 9.4, 13.15], [8.65, 4.07, 3.74], [7.25, 10.79, 5.02], [3.68, 8.29, 6.95], [3.82, 2.51, 4.0], [11.47, 3.16, 6.09], [13.57, 1.59, 12.51], [0.95, 8.26, 11.8], [1.18, 5.68, 0.65], [10.37, 10.47, 7.4], [0.29, 13.24, 6.47], [5.34, 0.71, 0.02], [10.2, 8.34, 0.92], [2.4, 2.41, 10.62], [11.27, 7.39, 11.66], [5.95, 11.92, 10.46], [10.0, 7.63, 9.71], [4.28, 10.36, 2.98], [11.79, 6.83, 6.98], [12.04, 10.49, 5.43], [13.73, 3.44, 2.89], [13.68, 2.45, 6.43], [11.03, 0.04, 7.26], [5.65, 13.68, 3.79], [11.72, 12.27, 3.97], [2.15, 11.3, 9.75], [13.39, 0.9, 10.28], [8.01, 7.46, 3.65], [12.38, 4.94, 13.72], [5.97, 5.16, 5.41], [7.72, 1.94, 3.35], [5.69, 8.33, 10.21], [3.89, 14.17, 7.02], [3.01, 6.1, 3.63], [7.55, 5.33, 10.86], [1.58, 4.67, 12.88], [1.89, 0.11, 13.75], [5.35, 2.86, 8.38], [3.82, 13.23, 0.12], [13.19, 9.47, 9.46], [1.53, 1.45, 1.29], [7.81, 7.85, 7.26]], "Te": [[8.71, 6.29, 0.51], [13.28, 5.51, 8.52], [7.13, 3.58, 14.24], [2.07, 0.77, 5.41], [1.91, 10.11, 6.67], [12.18, 11.73, 8.56], [9.07, 0.05, 0.19], [6.99, 10.93, 0.87]]}}, "density": {"method": "The volume that VASP's r²SCAN+rVV10 gave after the learned potential's quench.", "known_error": "It was about 4% under the measured density in 32 chalcogenide glasses and films.", "g_per_cm3": 4.62}, "thermal_conductivity": {"method": "Calculated by the harmonic theory of Allen and Feldman, in r²SCAN+rVV10 without spin, by our plane-wave PAW DFT code. That relaxed the cell's atoms again at its volume, to 0.003 eV/Å, and found its force constants by perturbation theory, at 300 eV and Γ. They were interpolated to 4×4×4 wavevectors, with the long-ranged forces of the Born charges. A mode's diffusivity sums its couplings to the others by the heat flux, and we gave that sum's delta function a Gaussian's standard deviation of 0.35 meV, which is four spacings of the lower half of the modes. The modes have Bose–Einstein statistics, and the structure is frozen at every temperature. Anharmonicity, the long free paths of sound waves, any electrons' heat and a film's interfaces are left out.", "known_error": "It usually reads low, and it failed its check on changes. For about 35 chalcogenide glasses and films at room temperature, it gave a median of about 0.75 of the measured value, and 0.6 to 1.15 for eight in ten. Most bulk selenides read about 0.7, as did Ge₂Sb₂Te₅, the best-measured film, while one laboratory's films and two Te-rich glasses mostly read high. It followed the changes among bulk Ge–Ga–Se glasses, but among like tellurides it did worse than assuming none. Other temperatures are unchecked, and many such glasses soften or crystallise below 600 K.", "at_300_k_w_per_m_k": 0.159, "along_x_y_and_z_at_300_k_w_per_m_k": [0.17, 0.158, 0.148], "by_temperature_w_per_m_k": {"100 K": 0.144, "150 K": 0.152, "200 K": 0.156, "250 K": 0.158, "300 K": 0.159, "400 K": 0.16, "500 K": 0.16, "600 K": 0.16}}, "dielectric_response": {"method": "Perturbation theory in r²SCAN+rVV10 by our DFT code, on one shifted k-point, with the ions' part from the harmonic modes at Γ. One soft mode can dominate that part in a cell.", "known_error": "These weren't checked against measurements, and defect levels in a quenched cell's gap can inflate them. In 99 chalcogenide cells the electronic constant was a median 6% above that of a method in VASP, and the static one 9%. In this cell, the program warned that the k-points may be too few for this response.", "electronic_dielectric_constant": 10.2, "static_dielectric_constant": 16.5, "mean_born_charges_e": {"As": 2.09, "Se": -0.86, "Te": 1.01}}, "run_times": ["r²SCAN+rVV10 relaxation, perturbation theory with a field and Allen–Feldman sums in our DFT code (100 atoms): 1,176 s on 16 vCPUs (AMD EPYC)."]}